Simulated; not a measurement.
{"formula": "Ca4Ag2AuIn", "space_group": "R-3m", "property": "plasma frequency and Fermi velocity", "method": {"name": "r²SCAN", "program": "The DFT code and BoltzTraP2 26.3.1", "known_error": "In our tests on 28 metals, its plasma frequencies missed the measured ones by 13% in the median and were mostly too high, most of all in the magnets Fe and FeSn, at 1.7 and 2.6 times the measured."}, "notes": ["BoltzTraP2 interpolated the bands from 826 irreducible k-points. The sums over the Fermi surface are at 300 K, without spin–orbit coupling. The plasma frequency is Drude's, unscreened. All electrons are taken to have one mean free path λ, which isn't calculated. Correlations that make electrons heavier are left out."], "structure": {"cell": {"a": 5.238, "c": 25.595}, "sites": [["Ca", "6c", 0, 0, 0.1199], ["Ca", "6c", 0, 0, 0.3712], ["Ag", "6c", 0, 0, 0.2441], ["Au", "3a", 0, 0, 0], ["In", "3b", 0, 0, 0.5]], "relaxed_in": "r²SCAN", "starting_structure": "a calculated one from the Alexandria database"}, "values": {"plasma_frequency_eV": 3.55, "rms_fermi_velocity_1e5_m_per_s": 5.44, "resistivity_times_mean_free_path_1e-16_ohm_m2": 24.6, "lowest_plasma_frequency_eV": 3.44, "highest_plasma_frequency_eV": 3.76, "resistivity_times_mean_free_path_along_best_axis_1e-16_ohm_m2": 23.2, "resistivity_times_mean_free_path_along_worst_axis_1e-16_ohm_m2": 25.4}, "ground_state": {"method": "r²SCAN", "program": "dft", "energy_above_hull_meV_per_atom": 20, "magnetic_order": "none"}, "notes_on_the_results": {"notes": ["The plasma frequency is 3.44 eV in the ab plane and 3.76 along c, with a root mean square of 3.55. On their own k-mesh, these sums have 0.41 states per eV and atom at the Fermi level.", "The resistivity times λ is 25.4 × 10⁻¹⁶ Ω m² in the ab plane and 23.2 along c, with a harmonic mean of 24.6."]}, "run_times": {"this_property": ["r²SCAN single point with band energies (8 atoms, 256 k-points, bands at 48 k-points): 23 s on 4 vCPUs (AMD EPYC).", "r²SCAN single point with band energies, 6 runs (8 atoms, 256 k-points): from 9 s (bands at 290 k-points) to 16 s (bands at 826 k-points) on 16 vCPUs (AMD EPYC), summing to 68 s.", "BoltzTraP2, band interpolation and Boltzmann transport, 4 runs (8 atoms, 5 bands): from 7 s (48 irreducible k-points) to 12 s (826 irreducible k-points) on 4 vCPUs (AMD EPYC), summing to 36 s.", "Together these used 22 vCPU-minutes."]}}